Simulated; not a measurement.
{"formula": "TiAgAu4", "space_group": "Pmmm", "property": "electric field gradients and quadrupole couplings", "method": {"name": "r²SCAN", "program": "dft", "known_error": "These runs use the DFT code's usual PAW data, as the ground state did."}, "notes": ["The gradients are for atoms at rest. Vzz is the tensor's principal value of largest size. A coupling is the size of eQVzz/h, for the isotope's tabulated quadrupole moment Q (Stone, IAEA, INDC(NDS)-0833, 2021). A site's number counts its element's sites in the structure's order.", "Spin–orbit coupling is left out, which can move the gradients at and beside Au. In our tests it moved some heavy elements' by next to nothing, and Bi's in Bi₂Se₃ by over half.", "The gradients are those of the magnetic state, whose order, uneven filling of the orbitals or slight distortion can give a site a gradient or an asymmetry that the structure's symmetry forbids. Where it makes a site's atoms differ, the largest is given. An NQR line leaves out the hyperfine field of that order, which would split it.", "The remaining notes are on the crystal's structure and ground state.", "r²SCAN can give a metal moments that are too large, or that the real one lacks, and can choose the wrong order."], "caution": "Some of these results are doubtful; see the notes after them.", "structure": {"cell": {"a": 3.044, "b": 3.818, "c": 8.908}, "sites": [["Ti", "1a", 0, 0, 0], ["Ag", "1h", 0.5, 0.5, 0.5], ["Au", "2q", 0, 0, 0.3295], ["Au", "2t", 0.5, 0.5, 0.1592]], "relaxed_in": "r²SCAN", "starting_structure": "a calculated one from the Alexandria database"}, "values": {"sites": {"Ti": {"Vzz_1e21_V_per_m2": -1.24, "asymmetry": 0.03, "isotope": "49Ti", "quadrupole_coupling_size_MHz": 7.4, "highest_NQR_line_MHz": 1.59}, "Ag": {"Vzz_1e21_V_per_m2": 1.5, "asymmetry": 0.58}, "Au1": {"Vzz_1e21_V_per_m2": 2.75, "asymmetry": 0.75, "Vzz_axis": "along b", "isotope": "197Au", "quadrupole_coupling_size_MHz": 36.4, "highest_NQR_line_MHz": 19.8}, "Au2": {"Vzz_1e21_V_per_m2": -6.84, "asymmetry": 0.03, "Vzz_axis": "along c (along its bonds to Ag and Au)", "isotope": "197Au", "quadrupole_coupling_size_MHz": 90.5, "highest_NQR_line_MHz": 45.3}}}, "ground_state": {"method": "r²SCAN", "program": "dft", "energy_above_hull_meV_per_atom": 53, "magnetic_order": "ferromagnetic", "kind_of_order_is_decided_in_this_method": false}, "notes_on_the_results": {"notes": ["At Au1, a coarser mesh of k-points changes the gradient by 5%.", "By Löwdin's projections in the DFT code, Au1's d orbitals hold 9.77 electrons, and dxy + dx²−y² − (dxz + dyz)/2 − dz² is −0.02, with z along the axis of Vzz; Au2's d orbitals hold 9.65 electrons, and dxy + dx²−y² − (dxz + dyz)/2 − dz² is −0.01, with z along the axis of Vzz. These counts move charge from anions to cations, so they compare only between sites with like neighbours, and to about 0.03 electron. A positive imbalance makes Vzz more positive, but uneven p orbitals, which aren't counted, often outweigh it.", "The gradient at Au1 and Au2 is less sure than the known error says. Those of linear gold(I) were 11 to 38% too small, and those of square-planar gold(III) up to 1.9 mm/s off, most of all where the measured one is near zero.", "At Ti and Ag, a coarser mesh of k-points may change the gradient by up to a quarter, or by 0.04 × 10²¹ V/m² where it is small.", "The remaining notes are on the crystal's structure and ground state.", "The crystal's relaxation began in space group P4/mmm with 6 atoms in the primitive cell, and didn't keep that symmetry.", "The magnetic order is undecided, since the lowest states are too close to rank with confidence."]}, "run_times": {"this_property": ["r²SCAN single point with electric field gradients (12 atoms, 900 k-points, spin-polarised): 2.4 min on 16 vCPUs (Intel Xeon).", "r²SCAN single point with electric field gradients on a coarser k-mesh as a check (12 atoms, 440 k-points, spin-polarised): 84 s on 16 vCPUs (Intel Xeon).", "r²SCAN single point (12 atoms, 400 k-points, spin-polarised): 78 s on 16 vCPUs (Intel Xeon).", "Together these used 82 vCPU-minutes."]}}